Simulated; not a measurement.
{"formula": "BaB2S4", "space_group": "R-3c", "property": "surface energy and band edges", "of": {"face": "(0 0 0 1)", "termination": "half a plane of Ba, with 3 S at 1.84 Å beneath it as cut"}, "method": {"name": "r²SCAN+rVV10 on a slab", "program": "dft"}, "notes": ["The cut leaves half of one plane on each side, and a face that ends in a whole plane can have very different values.", "The cut breaks 4.5 Ba–S (3.14 Å) bonds per nm², for the two new faces together.", "The slab is bare and stoichiometric. A learned potential (PET-OMat) chose its cut and starting positions, from which r²SCAN+rVV10 relaxed it.", "The remaining notes are on the crystal's structure and ground state.", "The gap in r²SCAN+rVV10 is typically 20 to 30% too narrow, by our tests."], "caution": "Some of these results are doubtful; see the notes after them.", "structure": {"cell": {"a": 8.822, "c": 44.863}, "sites": [["Ba", "6a", 0, 0, 0.25], ["Ba", "12c", 0, 0, 0.1506], ["B", "36f", 0.0314, 0.2129, 0.4597], ["S", "36f", 0.0332, 0.2269, 0.5422], ["S", "36f", 0.0374, 0.2796, 0.7971]], "relaxed_in": "r²SCAN+rVV10", "starting_structure": "a calculated one from the Open Quantum Materials Database", "slab": {"atoms": 84, "thickness_A": 15.0, "surface_cell": {"a": 8.82, "b": 15.28, "gamma": 90.0}}}, "values": {"surface_energy_J_per_m2": null, "ionisation_energy_eV": null, "electron_affinity_eV": null}, "ground_state": {"method": "r²SCAN+rVV10", "program": "dft", "energy_above_hull_meV_per_atom": 32, "magnetic_order": "none"}, "notes_on_the_results": {"notes": ["More than 3.5 Å below the face, neighbouring atoms move 0.7 Å against each other as the slab relaxes, so it may no longer be a piece of this crystal. So its figures are unreliable, and none is given as a value.", "The remaining notes are on the crystal's structure and ground state.", "The crystal lies 32 meV per atom above another structure of this formula, a measured one (COD 1510637) in space group Cc."], "on_the_method": {"known_error": "None applies, since it gives no value."}}, "run_times": {"this_property": ["The learned potential PET-OMat, first guess at the structure, which DFT may not use (42 atoms): 17 s on 4 vCPUs (AMD EPYC).", "The learned potential PET-OMat, screening and relaxations of candidate slabs, 5 runs: from 2.9 min (at most 128 atoms, 1 face) to 15 min (at most 128 atoms, 12 faces) on 16 vCPUs (AMD EPYC), summing to 30 min.", "r²SCAN+rVV10 relaxation in a fixed cell, 6 runs (cell with vacuum): from 16 s (42 atoms, 4 k-points, 7 steps) to 4.3 min (126 atoms, 2 k-points, 8 steps) on 16 vCPUs, summing to 11 min.", "r²SCAN+rVV10 single point, 12 runs: from 7 s (42 atoms, 9 k-points, cell with vacuum) to 1.7 min (126 atoms, 6 k-points, cell with vacuum) on 16 vCPUs, summing to 5.2 min.", "r²SCAN+rVV10 single point with band energies, 3 runs: from 7 s (42 atoms, 16 k-points, bands at 1 k-point) to 2.3 min (126 atoms, 6 k-points, bands at 10 k-points, cell with vacuum) on 16 vCPUs, summing to 3.1 min.", "HSE06 single point with band energies (42 atoms, 16 k-points, bands at 3 k-points): 2.1 min on 32 vCPUs (Intel Xeon).", "HSE06 single point, 2 runs (cell with vacuum): 21 s (42 atoms, 4 k-points) and 4.1 min (84 atoms, 2 k-points) on 16 vCPUs.", "Together these used 15 vCPU-hours.", "These runs were for 4 cuts of its faces together."]}}